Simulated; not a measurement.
{"formula": "La7Sc", "space_group": "Fm-3m", "property": "plasma frequency and Fermi velocity", "method": {"name": "r²SCAN", "program": "The DFT code and BoltzTraP2 26.3.1", "known_error": "In our tests on 28 metals, its plasma frequencies missed the measured ones by 13% in the median and were mostly too high, most of all in the magnets Fe and FeSn, at 1.7 and 2.6 times the measured."}, "notes": ["BoltzTraP2 interpolated the bands from 6944 irreducible k-points. The sums over the Fermi surface are at 300 K, without spin–orbit coupling, averaged over magnetic domains. The plasma frequency is Drude's, unscreened. All electrons are taken to have one mean free path λ, which isn't calculated. Correlations that make electrons heavier are left out.", "These are the figures of the magnetic order that is given, and can change much with that order."], "caution": "The crystal's structure or ground state is in some doubt; see the notes after the results.", "values": {"plasma_frequency_eV": 2.69, "rms_fermi_velocity_1e5_m_per_s": 2.65, "resistivity_times_mean_free_path_1e-16_ohm_m2": 20.3}, "structure": {"cell": {"a": 10.406}, "sites": [["La", "4a", 0, 0, 0], ["La", "24d", 0, 0.25, 0.25], ["Sc", "4b", 0.5, 0.5, 0.5]], "relaxed_in": "r²SCAN", "starting_structure": "a calculated one from the Alexandria database"}, "ground_state": {"method": "r²SCAN", "program": "dft", "energy_above_hull_meV_per_atom": 28, "magnetic_order": "antiferromagnetic"}, "notes_on_the_results": {"notes": ["On their own k-mesh, these sums have 1.39 states per eV and atom at the Fermi level.", "The remaining notes are on the crystal's structure and ground state.", "Only some starts reach its moments, and DFT often gives such a metal moments that the real one lacks, so this one's may not be real."]}, "run_times": {"this_property": ["r²SCAN single point with band energies, 29 runs (16 atoms, 256 k-points, spin-polarised): from 86 s (bands at 28 k-points) to 4.6 min (bands at 578 k-points) on 16 vCPUs (AMD EPYC), summing to 97 min.", "BoltzTraP2, band interpolation and Boltzmann transport, 6 runs (16 atoms, 36 bands): from 5 s (28 irreducible k-points) to 62 s (2,480 irreducible k-points) on 4 vCPUs (Intel Xeon), summing to 96 s.", "BoltzTraP2, band interpolation and Boltzmann transport (16 atoms, 36 bands, 6,944 irreducible k-points): 3.9 min on 32 vCPUs (AMD EPYC).", "Together these used 28 vCPU-hours."]}}